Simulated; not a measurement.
{"formula": "Sc6MgZr", "space_group": "P4/mmm", "property": "Bader charges", "method": {"name": "r²SCAN, with Bader's analysis of the density", "program": "our DFT code", "known_error": "In our tests on over 100 crystals, our DFT code's and VASP's mean charges of an element differed by 0.01 e in the median, and by about 0.3 e at most, in perchlorates, where our DFT code's match a calculation with all the electrons."}, "notes": ["Sites are numbered by element in the order of the structure's list, and are given only where an element's atoms differ by 0.05 e or more.", "A Bader charge is not an oxidation state: in a salt it's usually smaller, and in an alloy it also counts how the atoms share the space.", "Our own script averages the atoms' charges, and gives any maximum of the density on a bond between two like atoms of a non-metal or metalloid to those atoms.", "Electrons between the atoms, as in an electride, count as an atom's unless the density has a maximum there."], "caution": "The crystal's structure or ground state is in some doubt; see the notes after the results.", "structure": {"cell": {"a": 4.635, "c": 9.108}, "sites": [["Sc", "1a", 0, 0, 0], ["Sc", "1b", 0, 0, 0.5], ["Sc", "4i", 0, 0.5, 0.2551], ["Mg", "1c", 0.5, 0.5, 0], ["Zr", "1d", 0.5, 0.5, 0.5]], "relaxed_in": "r²SCAN", "starting_structure": "a calculated one from the Alexandria database"}, "values": {"mean_charges_e": {"Sc": 0.57, "Mg": -0.82, "Zr": -2.62}, "charges_of_unlike_sites_e": {"Sc1": -0.33, "Sc2": 0.94, "Sc3": 0.71}, "mean_basin_volumes_Å3": {"Sc": 20.2, "Mg": 28.7, "Zr": 45.9}}, "ground_state": {"method": "r²SCAN", "program": "our DFT code", "energy_above_hull_meV_per_atom": 62, "magnetic_order": "antiferromagnetic", "kind_of_order_is_decided_in_this_method": false}, "notes_on_the_results": {"notes": ["The remaining notes are on the crystal's structure and ground state.", "The magnetic order is undecided, since the lowest states are too close to rank with confidence. DFT often gives a metal weak moments that the real one lacks, so this one's may not be real."]}, "run_times": {"this_property": ["Our DFT code, r²SCAN single point with Bader charges (16 atoms, 256 k-points, spin-polarised): 7.1 min on 16 vCPUs (AMD EPYC)."]}}